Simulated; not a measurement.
{"material": "P4/mmm MnPt(001) on Pm-3m ScAl₃(100)", "family": "joints between two conductors", "design": {"substrate": "ScAl3", "film": "MnPt", "fit": 1}, "method": "One abrupt interface between two stoichiometric slabs in vacuum, at 0 K, with the film strained to the substrate. Indices are on the axes of each space group's standard setting. Each crystal was relaxed beforehand in r²SCAN+rVV10 in VASP. The learned potential PET-MAD ranked its faces and endings, and with D3 chose the arrangement, and but for magnetic metals and some other magnets set the film's thinning and inner displacements and each slab's far face, which DFT holds as they are. r²SCAN+rVV10 in our DFT code (PAW, 480 eV, dipole correction) relaxed up to 6 Å on each side of the interface, and the same atoms of each slab alone, for up to three pairs of endings. The values are those of the pair with the highest work of separation less the cost of its two cuts, which is the potential's less what the bare slabs gain in DFT.", "check_against_measurements": {"summary": "The works were compared with published values for 30 pairs. The 6 pairs of solid elements, whose values rest on estimated surface energies, were 0.27 J/m² off (root mean square), but the 24 of a metal on a carbide, nitride or boride, mostly measured as liquid drops and then raised by 28% (the median by which the solid metals' calculated surface energies exceed their liquids' measured surface tensions), were 1.3 J/m² too high on average, and their differences hardly beat predicting none (1.15 against 1.26 J/m²). The work functions of 41 faces, nearly all of elements, were 0.31 eV off, and 0.11 eV too low on average. Works between other compounds, and the distance, are unchecked. About a fifth of the library was added after this comparison: most of its magnets, ordered alloys and semimetals, every crystal of over 24 atoms, and those with Pr, Nd or a noble gas.", "properties": {"work of separation": {"bar": "missed, with an error in a change of 1.18 J/m², against a bar of 0.45 and 1.44 for predicting no change", "least_change_taken_as_resolved": "1.45 J/m²"}, "contact potential": {"bar": "missed, with an error in a change of 0.41 eV, against a bar of 0.30 and 0.82 for predicting no change", "least_change_taken_as_resolved": "0.45 eV"}}}, "warnings": ["r²SCAN often makes a magnetic metal's moments too large, as it may MnPt's.", "Nothing tests how far the two crystals would react in time, or whether this interface could be grown. Other faces, endings or oxygen contents can give very different values."], "substrate": {"formula": "ScAl3", "space_group": "Pm-3m", "lattice_lengths_A": [4.079, 4.079, 4.079], "face": "(100)", "cells_in_the_ending": 1, "outer_planes_before_relaxing": "Al₂, ScAl at 2.0 Å", "on_the_relaxed_bare_face": "each element's outermost atom lies at a depth of 0.0 Å for Al and 2.1 Å for Sc", "bare_work_function_eV": 4.41}, "film": {"formula": "MnPt", "space_group": "P4/mmm", "lattice_lengths_A": [2.826, 2.826, 3.649], "face": "(001)", "cells_in_the_ending": 1, "outer_planes_before_relaxing": "Pt₂, Mn₂ at 1.8 Å", "on_the_relaxed_bare_face": "each element's outermost atom lies at a depth of 0.0 Å for Pt and 1.6 Å for Mn", "note": "The lattice lengths are the unstrained crystal's, and the bare levels the strained film's.", "bare_work_function_eV": 5.19}, "fit": "1 cell of MnPt(001) on 1 of ScAl₃(100), with [1-10] along [010], in 16.6 Å² and 28 atoms; the film is strained by +2.1% and +2.1% in the plane and −2.3% along its normal", "values": {"work_of_separation_J_per_m2": 5.39, "shortest_distance_across_A": 2.55, "contact_potential_eV": 0.78}, "standard_errors": {}, "definitions": {"work_of_separation_J_per_m2": "The energy to part the interface into two relaxed slabs, with the film still strained.", "shortest_distance_across_A": "The shortest distance between an atom of the substrate and one of the film.", "contact_potential_eV": "The film's work function less the substrate's, on the bare faces that join."}, "search": ["the learned potential PET-MAD, with D3's dispersion, relaxed 32 placings of 4 pairs of endings, and has a work of separation of 5.12 J/m² for this one", "ScAl₃ ends, before relaxing and in one cell of its face, in Al₂, ScAl at 2.0 Å", "MnPt ends, before relaxing and in one cell of its face, in Pt₂, Mn₂ at 1.8 Å", "the potential has no spin, and was given V in place of Mn", "in the search, magnetic MnPt kept its bulk's structure throughout"], "other_endings": ["in the same DFT with MnPt ending in Mn₂, Pt₂ at 1.8 Å, which ranks 2.25 J/m² behind: contact potential −0.07 eV and work of separation 3.33 J/m², with a bare work function of 4.34 eV for MnPt and Mn–Al nearest across (its joined cell's furthest atom, of Mn, moved 0.06 Å)", "in the same DFT with ScAl₃ ending in ScAl, Al₂ at 2.0 Å and MnPt ending in Mn₂, Pt₂ at 1.8 Å, which ranks 2.71 J/m² behind: contact potential +0.61 eV and work of separation 2.87 J/m², with a bare work function of 3.73 eV for ScAl₃, a bare work function of 4.34 eV for MnPt and Mn–Al nearest across (its joined cell's furthest atom, of Al, moved 0.12 Å)"], "bonding": "shortest distance across 2.55 Å (Pt–Al, the film's atom first); contacts within 1.17 times their covalent radii and 0.7 Å of both atoms' shortest: Pt–Al 48.1 per nm² at 2.55–2.65 Å", "magnetism": ["bulk MnPt is antiferromagnetic, with 4.0 µB on Mn, which came lowest from 6 collinear starts in VASP's r²SCAN before it was relaxed, by 72 meV for each magnetic atom; longer and non-collinear orders weren't tried, and the real crystal's may differ", "in our DFT code's spheres, which differ from VASP's, its magnetic atoms nearest the interface have 4.1 µB on Mn, against 4.0 µB on Mn at the bare face; inside the slab they have 4.1 µB on Mn", "MnPt's cells are counted as magnetic ones, and its slab's moments needn't cancel", "with spins started as in the bulk, the joined cell has 0.0 µB, and its parts 0.0"], "moments_of_the_structures_atoms_bohr_magnetons": [-0.0, 0.0, -0.01, 0.01, 0.0, 0.0, -0.0, 0.0, -0.0, 0.0, 0.01, -0.01, 4.31, -4.31, 0.0, 0.0, 4.07, -4.07, 0.0, 0.0, 4.07, -4.07, -0.0, 0.0, 4.06, -4.06, 0.0, -0.0], "structure": {"cell_A": [[4.079, 0.0, 0.0], [0.0, 4.079, 0.0], [0.0, 0.0, 38.4]], "symbols": "Sc Al Al Al Sc Al Al Al Sc Al Al Al Mn Mn Pt Pt Mn Mn Pt Pt Mn Mn Pt Pt Mn Mn Pt Pt", "substrate_atoms": 12, "positions_from_the_learned_potential_A": [[4.08, 0.0, 7.03], [2.04, 2.04, 7.01], [0.0, 2.04, 9.03], [2.04, 0.01, 9.03], [4.08, 0.0, 11.11], [2.04, 2.04, 11.1], [0.0, 2.04, 13.14], [2.04, 4.08, 13.14], [0.0, 4.08, 15.15], [2.05, 2.04, 15.21], [0.0, 2.03, 17.28], [2.04, 4.08, 17.28], [0.0, 2.03, 31.39], [2.04, 4.07, 31.39], [0.0, 4.07, 29.61], [2.04, 2.03, 29.61], [0.0, 2.03, 27.83], [2.04, 4.07, 27.83], [0.0, 4.07, 26.05], [2.04, 2.03, 26.05], [0.0, 2.03, 24.26], [2.04, 4.07, 24.26], [0.0, 4.07, 22.48], [2.04, 2.03, 22.48], [0.0, 2.03, 20.7], [2.04, 4.07, 20.7], [0.0, 4.07, 18.92], [2.04, 2.03, 18.92]], "relaxed_positions_A": [[4.08, 0.0, 7.03], [2.04, 2.04, 7.01], [0.0, 2.04, 9.03], [2.04, 0.01, 9.03], [4.08, 0.0, 11.11], [2.04, 2.04, 11.1], [0.0, 2.04, 13.14], [2.04, 4.08, 13.14], [0.0, 4.08, 15.18], [2.04, 2.04, 15.24], [0.0, 2.04, 17.27], [2.04, 4.08, 17.27], [0.0, 2.04, 31.44], [2.04, 4.08, 31.44], [0.0, 4.08, 29.65], [2.04, 2.04, 29.65], [0.0, 2.04, 27.87], [2.04, 4.08, 27.87], [0.0, 4.08, 26.09], [2.04, 2.04, 26.09], [0.0, 2.04, 24.31], [2.04, 4.08, 24.31], [0.0, 4.08, 22.53], [2.04, 2.04, 22.5], [0.0, 2.04, 20.74], [2.04, 4.08, 20.74], [0.0, 4.08, 18.81], [2.04, 2.04, 18.97]], "largest_force_eV_per_A": 0.066}, "run_times": ["structure search with the learned potential PET-MAD and D3 (28 atoms): 81 s on 16 vCPUs (AMD EPYC).", "r²SCAN+rVV10 relaxation of a slab in our DFT code, 7 runs (12 to 28 atoms): 24 to 134 s each on 16 vCPUs (AMD EPYC).", "r²SCAN+rVV10 single point of a slab in our DFT code, 7 runs (12 to 28 atoms): 10 to 91 s each on 16 vCPUs (AMD EPYC)."]}